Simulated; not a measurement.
{"formula": "HfZrN2", "space_group": "P6_3/mmc", "property": "electric field gradients and quadrupole couplings", "method": {"name": "r²SCAN", "program": "dft", "known_error": "In our tests on 74 crystals, 83 quadrupole couplings of various elements lay typically 10% from the measured ones, and within 25% four times in five, though small ones can be far off."}, "notes": ["The gradients are for atoms at rest. Vzz is the tensor's principal value of largest size. A coupling is the size of eQVzz/h, for the isotope's tabulated quadrupole moment Q (Stone, IAEA, INDC(NDS)-0833, 2021).", "Spin–orbit coupling is left out, which can move the gradients at and beside Hf. In our tests it moved some heavy elements' by next to nothing, and Bi's in Bi₂Se₃ by over half."], "caution": "Some of these results are doubtful; see the notes after them.", "values": {"sites": {"Hf": {"Vzz_1e21_V_per_m2": 2.07, "asymmetry": 0.0, "isotope": "177Hf", "quadrupole_coupling_size_MHz": 169, "highest_NQR_line_MHz": 36.1}, "Zr": {"Vzz_1e21_V_per_m2": 1.88, "asymmetry": 0.0, "isotope": "91Zr", "quadrupole_coupling_size_MHz": 8.0, "highest_NQR_line_MHz": 2.4}, "N": {"Vzz_1e21_V_per_m2": -0.55, "asymmetry": 0.0, "Vzz_axis": "along c", "isotope": "14N", "quadrupole_coupling_size_MHz": 0.27, "highest_NQR_line_MHz": 0.202}}}, "structure": {"cell": {"a": 3.193, "c": 10.766}, "sites": [["Hf", "2a", 0, 0, 0], ["Zr", "2c", "1/3", "2/3", 0.25], ["N", "4f", "1/3", "2/3", 0.6151]], "relaxed_in": "r²SCAN", "starting_structure": "a calculated one from the Alexandria database"}, "ground_state": {"method": "r²SCAN", "program": "dft", "energy_above_hull_meV_per_atom": 0, "magnetic_order": "none"}, "notes_on_the_results": {"notes": ["By Löwdin's projections, N's p orbital along the axis of Vzz holds 1.42 electrons, and the two across it 1.42 each on average. These counts move charge from anions to cations, so they compare only between sites with like neighbours, and to about 0.03 electron. In our tests an imbalance of under 0.2 electron followed the gradient poorly.", "At Hf and Zr, a coarser mesh of k-points may change the gradient by up to a quarter, or by 0.04 × 10²¹ V/m² where it is small.", "The remaining notes are on the crystal's structure and ground state.", "The ground state's bands, in r²SCAN, touch or overlap only slightly, and that functional can close a real gap."]}, "run_times": {"this_property": ["r²SCAN single point with electric field gradients (8 atoms, 5,408 k-points): 11 s on 16 vCPUs (AMD EPYC).", "r²SCAN single point with electric field gradients (8 atoms, 2,400 k-points): 15 s on 4 vCPUs (AMD EPYC).", "r²SCAN single point (8 atoms, 1,280 k-points): 9 s on 4 vCPUs (AMD EPYC).", "Together these used 4.5 vCPU-minutes."]}}